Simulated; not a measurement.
{"formula": "HoRhSn", "space_group": "P-62m", "property": "electric field gradients and quadrupole couplings", "method": {"name": "r²SCAN", "program": "our DFT code", "known_error": "In our tests on 74 crystals, 83 quadrupole couplings of various elements lay typically 10% from the measured ones, and within 25% four times in five, though small ones can be far off."}, "notes": ["The gradients are for atoms at rest. Vzz is the tensor's principal value of largest size. A site's number counts its element's sites in the structure's order.", "Spin–orbit coupling is left out, which can move the gradients at and beside Sn. In our tests it moved some heavy elements' by next to nothing, and Bi's in Bi₂Se₃ by over half.", "In our tests on five metals of lanthanides with 4f in the core, each relaxed in both codes, our DFT code's and VASP's gradients at atoms other than the lanthanide and Pt differed by up to a quarter, and small ones and their asymmetries by more.", "The remaining notes are on the crystal's structure and ground state.", "Ho is calculated as trivalent, with its 4f electrons held in the core, so their moment and levels are left out. Its PAW file is pslibrary's, regenerated with an added f projector that was set by agreement with VASP.", "The ground state's values with spin–orbit coupling are our DFT code's without it, plus the changes that VASP finds in r²SCAN, since our DFT code can't add it with our PAW files that hold 4f electrons in the core."], "caution": "Some of these results are doubtful; see the notes after them.", "values": {"sites": {"Ho": {"Vzz_1e21_V_per_m2": null}, "Rh1": {"Vzz_1e21_V_per_m2": 8.22, "asymmetry": 0.0, "Vzz_axis": "along c"}, "Rh2": {"Vzz_1e21_V_per_m2": 17.4, "asymmetry": 0.0, "Vzz_axis": "along c"}, "Sn": {"Vzz_1e21_V_per_m2": -8.68, "asymmetry": 0.69}}}, "structure": {"cell": {"a": 7.555, "c": 3.746}, "sites": [["Ho", "3f", 0.4046, 0, 0], ["Rh", "1a", 0, 0, 0], ["Rh", "2d", "1/3", "2/3", 0.5], ["Sn", "3g", 0.7359, 0, 0.5]], "relaxed_in": "r²SCAN", "starting_structure": "a measured one from the Crystallography Open Database"}, "ground_state": {"method": "r²SCAN", "program": "our DFT code", "energy_above_hull_meV_per_atom": 0, "magnetic_order_without_4f_moments": "none"}, "notes_on_the_results": {"notes": ["In 10²¹ V/m², Vzz comes out as +5.78 (asymmetry 0.88) at Ho. That isn't given as a value, since the 4f electrons are frozen as a round shell, which leaves out their own gradient.", "By Löwdin's projections, Rh1's d orbitals hold 8.48 electrons, and dxy + dx²−y² − (dxz + dyz)/2 − dz² is +0.09, with z along the axis of Vzz; Rh2's d orbitals hold 8.48 electrons, and dxy + dx²−y² − (dxz + dyz)/2 − dz² is −0.04, with z along the axis of Vzz. These counts move charge from anions to cations, so they compare only between sites with like neighbours, and to about 0.03 electron. A positive imbalance makes Vzz more positive, but uneven p orbitals, which aren't counted, often outweigh it.", "At Sn, a coarser mesh of k-points may change the gradient by up to a quarter, or by 0.04 × 10²¹ V/m² where it is small.", "Where the asymmetry is near 1, Vzz's sign and axis say little.", "The remaining notes are on the crystal's structure and ground state.", "Learned potentials relaxed some other structures of this formula and put them higher, and DFT didn't calculate them, so one may still be lower."]}, "run_times": {"this_property": ["Our DFT code, r²SCAN single point with electric field gradients (9 atoms, 2,662 k-points): 25 s on 16 vCPUs (AMD EPYC).", "Our DFT code, r²SCAN single point with electric field gradients (9 atoms, 1,377 k-points): 47 s on 4 vCPUs (AMD EPYC).", "Our DFT code, r²SCAN single point (9 atoms, 637 k-points): 40 s on 4 vCPUs (AMD EPYC).", "Together these used 12 vCPU-minutes."]}}